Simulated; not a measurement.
{"formula": "LiYAsH", "space_group": "P4/nmm", "property": "orbital make-up of the electronic states", "method": {"name": "r²SCAN, with Löwdin's projections of the states", "program": "our DFT code", "known_error": "In our tests on 61 crystals, our DFT code and VASP agreed within 0.05 eV on a centre and 1 point on a share nine times in ten, but another choice of orbitals often changes a share by 10 to 60% of itself, and typically moves a centre by 0.1 eV, or by 0.3 for an early metal's d and 0.7 for a metal's p."}, "notes": ["Our DFT code projects the states on free atoms' orbitals, made orthogonal by Löwdin's method, and our own script averages over energy, so counts and shares are approximate.", "A shell's centre is the mean energy of the middle 80% of its filled states, over all its element's atoms, and its marks are the means around their 10% and 90% points. Its count includes its share of the bonds, so a formally empty shell has one too.", "Energies are from the valence-band top, and states are counted down to −12 eV, or −17 for Y 4d, As 4s and As 4p. A shell may have gaps between its marks, so its centre is a mean and needn't be a level. Weight in a distant band can pull a mark far out, and the centre too.", "The shares of the highest filled and the lowest empty state are means over any states that are degenerate with them. Those within 0.3 eV can differ, since a flatter band nearby can outweigh that state.", "The rest of the states lies in shells that aren't named, such as most elements' outer s, or in no orbital, as between the atoms. Most metals' empty p shells aren't projected on, so their neighbours' counts and shares take in part of that weight.", "The d shell of Y is wide enough to take in part of the neighbours' states, so its weight in the filled states can be too high."], "structure": {"origin_choice": 2, "cell": {"a": 3.857, "c": 8.337}, "sites": [["Li", "2a", 0.75, 0.25, 0], ["Y", "2c", 0.25, 0.25, 0.3469], ["As", "2c", 0.25, 0.25, 0.7954], ["H", "2b", 0.75, 0.25, 0.5]], "relaxed_in": "r²SCAN", "starting_structure": "a calculated one, made by putting other elements into a structure from the Materials Project or the Crystallography Open Database and relaxing it with the learned potential PET-OMat"}, "values": {"filled_shells": {"Y 4d": {"electrons_per_atom": 1.9, "centre_eV": null, "lower_mark_eV": null, "upper_mark_eV": -0.9}, "As 4s": {"electrons_per_atom": 1.6, "centre_eV": -10.1, "lower_mark_eV": -10.5, "upper_mark_eV": -8.8}, "As 4p": {"electrons_per_atom": 4.3, "centre_eV": -1.92, "lower_mark_eV": -3.3, "upper_mark_eV": -0.7}, "H 1s": {"electrons_per_atom": 1.2, "centre_eV": -4.62, "lower_mark_eV": -5.8, "upper_mark_eV": -2.3}}, "shares_within_0.3_eV_of_the_valence_band_top_percent": {"As 4p": 75, "Y 4d": 16, "H 1s": 6, "the rest": 3}, "shares_within_0.3_eV_of_the_conduction_band_bottom_percent": {"Y 4d": 84, "As 4p": 4, "As 4s": 1, "the rest": 11}, "shares_of_the_highest_filled_state_percent": {"As 4p": 67, "Y 4d": 17, "H 1s": 13, "the rest": 3}, "shares_of_the_lowest_empty_state_percent": {"Y 4d": 95, "the rest": 5}}, "ground_state": {"method": "r²SCAN", "program": "our DFT code", "energy_above_hull_meV_per_atom": 35, "magnetic_order": "none"}, "notes_on_the_results": {"notes": ["Part of Y 4d lies far down, among the s bands, which pull its lower mark down to −7.4 eV, and can pull its centre too, which comes out at −2.98 eV, so neither is given as a value.", "The remaining notes are on the crystal's structure and ground state.", "At its size, the gap in r²SCAN is typically 20 to 40% too narrow, by our tests, and can be under half the real one."]}, "run_times": {"this_property": ["Our DFT code, r²SCAN single point with density of states (8 atoms, 256 k-points, 1,575-point k-mesh for the density of states): 9 s on 16 vCPUs (Intel Xeon)."]}}